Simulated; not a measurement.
{"material": "amorphous SiO₂/largely crystalline HfO₂ with an oxide layer of 50% Ba and 50% Rb", "family": "dipole layers between amorphous silica and largely crystalline hafnia", "design": {"dopant": "Ba", "codopant": "Rb", "share": 50}, "added_cations_1e14_per_cm2": {"Ba": 3.63, "Rb": 3.63}, "method": "Learned potentials made this structure. NEP89 quenched the two films, and PET-MAD relaxed them, and then, with every mass set to 25 u, melted the middle of the stack at 5000 K, held it at 3200 K for 4.5 ps, cooled it to 1400 K in 9 ps and then to 100 K, and relaxed it. r²SCAN at 500 eV (PAW, Γ point, dipole correction) then relaxed it for up to 12 steps, towards 0.12 eV/Å. Atoms tagged 0 stayed where the potentials put them, and those tagged 2 moved as one body. The undoped stacks' and crystalline oxides' values were calculated beforehand in the DFT code, with the same PAW files. A threshold shift is the vacuum step of a blank, which is the same stack with a layer of HfO₂, less this stack's.", "check_against_measurements": "This method missed its check: for six elements, differences between mean shifts were 0.32 V off, where 0.25 was allowed and predicting no change gives 0.44. That supports a large change's direction, and not its size. The other quantities are unchecked. No measured shift was compared for Ba. No measured shift was compared for Rb.", "limits": "There is no silicon channel, gate metal or fixed charge, and the layer was put at the interface by hand. The potentials have no explicit long-range electrostatics. PET-MAD's energies favour large dipoles more than r²SCAN's do, so it probably exaggerates differences between layers. The slab's free faces can set its gap. The melt's height is fixed by an assumed volume for each oxide, which the added thickness mostly repeats.", "note": "This is one small glass. Its step scatters from glass to glass by 0.6 to 1.2 V, depending on the layer, so only the mean of many is a prediction. A state's shares are as the DFT code divides it among the atoms, and another division would give other shares.", "zero_of_the_shifts": "The blank only adds HfO₂ to HfO₂, which should shift nothing, yet its vacuum step lies 0.26 ± 0.05 V from that of the stack with no layer, for an unknown cause. So the zero of these shifts is unsure by about that much, and those from the blank were mostly more negative than the measured ones.", "threshold_shift_of_all_cells_V": {"mean": -1.64, "standard_error": 0.106, "cells": 126, "mean_from_the_stack_with_no_layer": -1.378}, "r2SCAN": {"vacuum_step_hafnia_less_silica_eV": -0.78, "slab_gap_eV": 3.899, "highest_filled_state_shares": {"O": 0.94, "Si": 0.03, "Hf": 0.0, "Ba": 0.02, "Rb": 0.01}, "lowest_empty_state_shares": {"O": 0.41, "Si": 0.01, "Hf": 0.55, "Ba": 0.02, "Rb": 0.01}, "threshold_shift_V": -0.896, "largest_force_left_eV_per_angstrom": 0.146, "dopants": {"Ba": {"effective_coordination_number": 4.95, "oxygen_bond_angstrom": 2.676, "share_of_its_oxygens_on_Si": 0.41, "share_of_its_oxygens_on_Hf": 0.59}, "Rb": {"effective_coordination_number": 5.38, "oxygen_bond_angstrom": 2.968, "share_of_its_oxygens_on_Si": 0.72, "share_of_its_oxygens_on_Hf": 0.28}}, "Si_O_Si_bridges": 45, "oxygens_on_one_Si": 6, "O_O_bonds": 0}, "structure_from_the_learned_potentials": {"cell_angstrom": [10.5, 10.5, 30.0], "elements": "O O O O Si O O Si Si Si O O Si O O O O Si Si O O O O O Si Si O Si O O O O O Si Si Si O Si Si Si Si O O O O O O Si O O O O O O O O O O Si Si Si O O Si O O Si O O O Si O O O Hf O O Hf O O O Hf O O Hf O Hf Hf O O O O Hf Hf Hf O O O Hf Hf O O O O O O O Hf Hf Hf Hf O O Hf Hf O O O O Hf O O Hf Hf O Hf O Hf O O O Hf O O O O O O Hf O O O O O Ba O O Rb Ba Ba Rb O O O Rb Ba Rb O", "tags": "01001011111001110110111010011010100000000111001001101010000100000110111021211212122221222112111221122222221111111222111112112112121212122222121111111111111111", "positions_angstrom": [[6.782, 2.084, 7.674], [8.797, 9.04, 10.745], [2.41, 1.189, 8.472], [6.141, 0.869, 5.435], [5.262, 9.126, 12.694], [6.708, 7.78, 6.703], [6.913, 8.813, 12.608], [10.397, 2.393, 11.227], [9.391, 5.032, 9.712], [8.281, 9.661, 12.174], [4.171, 4.633, 13.118], [4.824, 8.987, 5.556], [7.979, 6.825, 7.121], [5.972, 2.716, 12.25], [5.016, 5.702, 10.219], [9.584, 6.479, 10.527], [10.348, 5.186, 8.356], [2.749, 2.003, 9.872], [8.506, 7.63, 10.044], [9.706, 1.882, 8.077], [1.424, 2.466, 10.627], [9.552, 9.575, 13.162], [7.729, 4.875, 9.743], [5.014, 4.557, 7.872], [6.21, 1.24, 11.699], [10.426, 5.354, 6.741], [1.465, 5.712, 6.289], [0.728, 9.136, 13.337], [2.266, 9.165, 9.474], [2.702, 5.34, 8.567], [9.875, 3.845, 10.622], [10.083, 3.88, 6.185], [10.225, 2.446, 12.784], [9.359, 0.531, 8.911], [7.016, 2.098, 6.062], [4.957, 0.007, 6.163], [5.346, 5.989, 5.613], [6.513, 0.741, 8.532], [1.21, 9.049, 8.195], [5.143, 7.518, 6.223], [9.977, 2.309, 6.531], [7.011, 7.226, 10.502], [5.252, 0.289, 12.643], [0.699, 7.586, 13.748], [9.336, 6.486, 6.246], [7.905, 10.429, 8.55], [6.343, 4.197, 14.538], [2.366, 6.455, 7.44], [0.948, 1.643, 6.196], [7.705, 0.688, 12.1], [6.077, 1.08, 10.076], [7.331, 5.355, 7.31], [3.311, 0.747, 10.78], [8.602, 1.874, 5.722], [3.714, 3.351, 9.767], [1.222, 7.476, 7.985], [6.362, 3.542, 5.662], [3.753, 7.246, 7.086], [2.174, 0.802, 6.876], [6.612, 5.673, 10.64], [5.979, 4.816, 6.591], [10.334, 9.829, 8.47], [5.356, 10.391, 7.76], [4.13, 4.898, 9.188], [1.809, 9.721, 6.848], [4.159, 8.825, 11.463], [5.7, 4.14, 13.079], [3.577, 0.885, 6.055], [9.669, 1.118, 10.406], [6.648, 5.192, 12.162], [2.824, 9.684, 10.918], [8.545, 7.534, 8.441], [7.634, 5.59, 22.739], [0.963, 9.797, 19.365], [2.382, 6.709, 23.035], [4.32, 7.013, 18.81], [7.432, 4.284, 18.767], [9.384, 1.458, 23.037], [3.777, 9.906, 19.509], [7.631, 8.116, 22.547], [4.246, 4.522, 18.855], [4.132, 4.126, 24.135], [4.124, 2.869, 22.552], [5.882, 8.082, 24.498], [2.381, 1.461, 23.037], [9.384, 6.897, 20.928], [5.884, 6.708, 23.03], [4.131, 9.375, 24.133], [2.384, 5.275, 24.565], [9.347, 10.186, 17.295], [0.47, 7.003, 18.769], [0.629, 8.116, 22.549], [7.687, 8.063, 20.441], [2.352, 0.737, 18.932], [4.11, 3.141, 20.453], [5.885, 5.274, 24.559], [0.63, 2.867, 22.554], [6.171, 9.289, 19.937], [5.662, 0.526, 18.933], [5.883, 1.458, 23.035], [9.383, 2.831, 24.507], [2.38, 8.083, 24.505], [5.882, 0.022, 24.562], [2.383, 0.024, 24.563], [4.132, 0.344, 22.743], [7.632, 2.866, 22.551], [2.462, 5.563, 16.936], [9.331, 5.457, 18.688], [7.628, 2.933, 20.39], [0.633, 3.193, 20.436], [4.296, 8.227, 20.359], [0.761, 4.488, 18.807], [7.618, 1.385, 18.982], [0.632, 9.371, 24.134], [7.633, 9.371, 24.132], [9.383, 0.021, 24.564], [9.484, 5.046, 16.829], [2.396, 7.282, 20.704], [9.159, 9.372, 20.239], [9.506, 0.472, 19.033], [9.331, 4.175, 20.39], [7.633, 0.341, 22.745], [2.473, 5.702, 18.894], [5.934, 5.518, 19.32], [9.381, 8.079, 24.501], [0.471, 8.146, 20.386], [2.42, 4.344, 20.608], [7.634, 4.124, 24.132], [5.823, 1.694, 20.878], [9.381, 5.274, 24.561], [4.108, 1.9, 18.837], [0.633, 4.123, 24.138], [2.349, 1.774, 20.862], [5.881, 2.834, 24.503], [5.906, 6.903, 20.922], [0.633, 0.34, 22.744], [0.634, 5.588, 22.745], [2.381, 2.833, 24.509], [9.384, 6.707, 23.032], [4.124, 8.118, 22.549], [0.53, 1.896, 18.819], [4.131, 5.592, 22.744], [9.404, 1.71, 20.917], [5.905, 4.214, 20.812], [4.303, 6.048, 15.168], [5.622, 0.085, 17.082], [4.754, 8.543, 14.088], [8.299, 1.884, 14.676], [3.839, 0.429, 15.163], [0.917, 3.507, 16.508], [9.017, 5.609, 13.747], [2.234, 0.566, 17.027], [1.573, 9.415, 11.922], [1.387, 10.055, 14.471], [1.998, 6.075, 11.702], [0.821, 8.753, 16.575], [7.287, 8.644, 16.323], [7.629, 6.866, 18.812]]}, "structure_after_r2SCAN": {"cell_angstrom": [10.5, 10.5, 30.0], "elements": "O O O O Si O O Si Si Si O O Si O O O O Si Si O O O O O Si Si O Si O O O O O Si Si Si O Si Si Si Si O O O O O O Si O O O O O O O O O O Si Si Si O O Si O O Si O O O Si O O O Hf O O Hf O O O Hf O O Hf O Hf Hf O O O O Hf Hf Hf O O O Hf Hf O O O O O O O Hf Hf Hf Hf O O Hf Hf O O O O Hf O O Hf Hf O Hf O Hf O O O Hf O O O O O O Hf O O O O O Ba O O Rb Ba Ba Rb O O O Rb Ba Rb O", "tags": "01001011111001110110111010011010100000000111001001101010000100000110111021211212122221222112111221122222221111111222111112112112121212122222121111111111111111", "positions_angstrom": [[6.782, 2.084, 7.674], [8.764, 9.069, 10.671], [2.41, 1.189, 8.472], [6.141, 0.869, 5.435], [5.261, 9.094, 12.566], [6.708, 7.78, 6.703], [6.919, 8.844, 12.534], [10.444, 2.394, 11.227], [9.398, 5.024, 9.72], [8.262, 9.722, 12.092], [4.071, 4.683, 12.895], [4.824, 8.987, 5.556], [7.979, 6.825, 7.121], [5.852, 2.712, 12.186], [5.035, 5.709, 10.192], [9.594, 6.479, 10.516], [10.348, 5.186, 8.356], [2.762, 2.02, 9.853], [8.509, 7.624, 10.042], [9.706, 1.882, 8.077], [1.429, 2.525, 10.557], [9.547, 9.608, 13.033], [7.739, 4.86, 9.741], [5.014, 4.557, 7.872], [6.184, 1.25, 11.665], [10.426, 5.354, 6.741], [1.465, 5.712, 6.289], [0.689, 9.176, 13.134], [2.353, 9.169, 9.367], [2.702, 5.34, 8.567], [9.859, 3.854, 10.677], [10.083, 3.88, 6.185], [10.404, 2.44, 12.8], [9.359, 0.531, 8.911], [7.016, 2.098, 6.062], [4.957, 0.007, 6.163], [5.346, 5.989, 5.613], [6.513, 0.741, 8.532], [1.21, 9.049, 8.195], [5.143, 7.518, 6.223], [9.977, 2.309, 6.531], [7.029, 7.196, 10.522], [5.24, 0.255, 12.564], [0.664, 7.63, 13.592], [9.336, 6.486, 6.246], [7.905, 10.429, 8.55], [6.053, 4.137, 14.522], [2.366, 6.455, 7.44], [0.948, 1.643, 6.196], [7.688, 0.742, 12.038], [6.043, 1.089, 10.045], [7.331, 5.355, 7.31], [3.287, 0.76, 10.769], [8.602, 1.874, 5.722], [3.736, 3.348, 9.744], [1.222, 7.476, 7.985], [6.362, 3.542, 5.662], [3.753, 7.246, 7.086], [2.174, 0.802, 6.876], [6.616, 5.647, 10.646], [5.979, 4.816, 6.591], [10.334, 9.829, 8.47], [5.356, 10.391, 7.76], [4.13, 4.898, 9.188], [1.809, 9.721, 6.848], [4.186, 8.823, 11.314], [5.565, 4.132, 12.998], [3.577, 0.885, 6.055], [9.701, 1.127, 10.404], [6.636, 5.138, 12.16], [2.848, 9.682, 10.819], [8.545, 7.534, 8.441], [7.52, 4.982, 22.192], [0.867, 9.172, 18.88], [2.268, 6.102, 22.488], [4.275, 6.433, 18.16], [7.281, 3.602, 18.155], [9.27, 0.85, 22.49], [3.692, 9.269, 18.954], [7.518, 7.509, 22.0], [4.097, 3.934, 18.299], [4.018, 3.518, 23.588], [4.01, 2.261, 22.005], [5.768, 7.474, 23.951], [2.268, 0.853, 22.49], [9.272, 6.263, 20.397], [5.77, 6.1, 22.483], [4.018, 8.767, 23.586], [2.271, 4.668, 24.018], [9.322, 9.728, 16.761], [0.3, 6.368, 18.185], [0.515, 7.508, 22.002], [7.575, 7.388, 19.883], [2.25, 0.134, 18.531], [3.987, 2.576, 19.922], [5.772, 4.666, 24.012], [0.516, 2.259, 22.007], [6.069, 8.641, 19.414], [5.564, -0.092, 18.493], [5.769, 0.851, 22.488], [9.269, 2.223, 23.96], [2.266, 7.475, 23.958], [5.768, -0.585, 24.015], [2.27, -0.583, 24.016], [4.018, -0.264, 22.196], [7.518, 2.258, 22.004], [2.278, 5.004, 16.378], [9.226, 4.772, 18.063], [7.51, 2.324, 19.853], [0.499, 2.596, 19.896], [4.197, 7.566, 19.768], [0.639, 3.825, 18.209], [7.528, 0.781, 18.477], [0.518, 8.764, 23.587], [7.519, 8.763, 23.585], [9.269, -0.587, 24.016], [9.312, 4.2, 16.253], [2.287, 6.642, 20.088], [9.04, 8.697, 19.649], [9.416, -0.14, 18.554], [9.194, 3.574, 19.802], [7.519, -0.266, 22.198], [2.269, 5.055, 18.315], [5.82, 4.889, 18.716], [9.268, 7.472, 23.954], [0.342, 7.487, 19.828], [2.277, 3.735, 20.061], [7.52, 3.517, 23.585], [5.729, 1.081, 20.35], [9.268, 4.666, 24.014], [4.02, 1.296, 18.358], [0.519, 3.515, 23.591], [2.241, 1.184, 20.355], [5.768, 2.226, 23.956], [5.786, 6.251, 20.348], [0.519, -0.268, 22.197], [0.521, 4.981, 22.198], [2.267, 2.225, 23.962], [9.271, 6.1, 22.485], [4.01, 7.511, 22.002], [0.417, 1.27, 18.349], [4.018, 4.984, 22.197], [9.283, 1.114, 20.394], [5.798, 3.608, 20.233], [4.184, 5.967, 15.108], [5.647, -0.33, 16.607], [4.71, 8.471, 13.915], [7.42, 2.074, 15.77], [3.832, 0.343, 14.923], [0.753, 2.604, 15.747], [9.153, 5.049, 13.507], [2.136, 0.136, 16.64], [1.54, 9.359, 11.721], [1.378, 10.12, 14.213], [2.016, 6.147, 11.655], [0.838, 8.345, 16.115], [7.327, 8.361, 15.514], [7.543, 6.202, 18.243]]}, "run_times": ["melt and quench of 2 cells with the learned potential PET-MAD, 64 runs (158 atoms): 2,030 to 7,822 s each on 4 vCPUs (AMD EPYC, Intel Xeon).", "r²SCAN relaxation, 126 runs (158 atoms): 132 to 1,208 s each on 16 vCPUs (AMD EPYC, Intel Xeon).", "HSE06 single point, 4 runs (158 atoms): 403 to 913 s each on 16 vCPUs (AMD EPYC, Intel Xeon)."]}